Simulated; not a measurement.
{"formula": "YCrGa5", "space_group": "P4/mmm", "property": "relaxed structure and formation energy", "method": {"name": "r²SCAN", "program": "dft", "known_error": "On magnetic metals in our tests, it missed measured formation enthalpies by 0.08 eV per atom and volumes by 2% on average. Its competing phases and elements may have used any of our builds. Put on one zero, their energies agreed within 0.13 meV per atom in nine of ten, but about one magnetic run in fifty ended in another state."}, "notes": ["A learned potential took the relaxation's first steps, and DFT finished it. No distortion of lower symmetry was looked for, except any that an order of spins or orbitals brings, so the crystal may be unstable against one.", "The hull is built from a list of measured and predicted phases of these elements, in the same method. Most of those were relaxed by a learned potential and then loosely by DFT, which in a few left the potential's cell as it was.", "In our tests the cohesive energies of 22 transition metals missed by 0.4 eV per atom on average, and a compound carries its elements' errors in proportion.", "The states at the Fermi level are averaged over about 0.1 eV.", "A label such as Ga1 counts that element's sites, in the structure's order.", "Our list of phases has no other structure of this formula, so none was compared.", "r²SCAN puts the magnetic metals Cr, Fe and Co too low in energy beside many of their compounds, so one that has been made can seem unstable, most of all where that element is among its competing phases. In our tests, the formation energies of CoSb, Co₂P, Zr₂Co, HfCo₂, FeGe, FeSi and Cr₃Si lay about 0.1 to 0.2 eV per atom above measured ones, but those of Pt's alloys with Cr or Fe (CrPt₃, FePt, FePt₃ and Fe₃Pt) lay about as far below.", "r²SCAN can give a metal moments that are too large, or that the real one lacks, and can choose the wrong order."], "caution": "Some of these results are doubtful; see the notes after them.", "values": {"formation_energy_eV_per_atom": -0.339, "energy_above_hull_meV_per_atom": 54, "cohesive_energy_eV_per_atom": 3.45, "band_gap_eV": 0.0, "states_at_fermi_level_per_eV_per_atom": 0.35, "unenhanced_sommerfeld_coefficient_mJ_per_K2_per_mol_of_atoms": 0.82, "density_g_per_cm3": 6.33, "volume_Å3_per_atom": 18.35, "magnetic_order": "ferromagnetic", "kind_of_order_is_decided_in_this_method": false, "net_moment_μB_per_formula_unit": 2.91, "dimensions_of_bonding": 3, "is_polar": false, "nearest_neighbours_Å": {"Cr–Ga": 2.55, "Ga–Ga": 2.75, "Y–Ga": 3.01}, "neighbours": {"Y": "12 Ga (8 at 3.01 and 4 at 3.04 Å)", "Cr": "8 Ga at 2.55 Å [cube]", "Ga1": "8 Ga at 3.01 Å and 4 Y at 3.04 Å [cuboctahedron]", "Ga2": "2 Cr at 2.55 Å, 7 Ga (1 at 2.75, 2 at 3.01 and 4 at 3.04 Å) and 2 Y at 3.01 Å"}, "shortest_distances_of_other_pairs_Å": {"Y–Cr": 3.47}, "lowest_mixture_of_other_formulas": [{"formula": "CrGa4", "space_group": "Im-3m", "share_of_atoms": 0.476, "formation_energy_eV_per_atom": -0.105, "structure_is_from": "the Materials Project"}, {"formula": "YGa2", "space_group": "P6/mmm", "share_of_atoms": 0.429, "formation_energy_eV_per_atom": -0.773, "structure_is_from": "the Materials Project"}, {"formula": "CrGa", "space_group": "P4/mmm", "share_of_atoms": 0.095, "formation_energy_eV_per_atom": -0.126, "structure_is_by_analogy": true}], "energy_above_that_mixture_meV_per_atom": 54}, "structure": {"cell": {"a": 4.299, "c": 6.95}, "sites": [["Y", "1a", 0, 0, 0], ["Cr", "1b", 0, 0, 0.5], ["Ga", "1c", 0.5, 0.5, 0], ["Ga", "4i", 0, 0.5, 0.3023]], "relaxed_in": "r²SCAN", "before_relaxation": {"source": "a calculated one from the Alexandria database", "space_group": "P4/mmm", "cell": {"a": 4.303, "c": 7.012}, "sites": [["Y", "1a", 0, 0, 0], ["Cr", "1b", 0, 0, 0.5], ["Ga", "1c", 0.5, 0.5, 0], ["Ga", "4i", 0, 0.5, 0.3041]]}}, "notes_on_the_results": {"notes": ["The formation energy is relative to hcp Y (ferromagnetic in r²SCAN, unlike the real metal; the moments lower that metal by about 40 meV per Y atom), antiferromagnetic bcc Cr and α-Ga.", "The magnetic order is undecided, since the lowest states are too close to rank with confidence."]}, "run_times": {"relaxation_and_ground_state": ["The learned potential PET-OMat, first guess at the structure, which DFT may not use (7 atoms): 10 s on 4 vCPUs (AMD EPYC).", "r²SCAN single point, 10 runs: from 14 s (7 atoms, 64 k-points, spin-polarised) to 68 s (14 atoms, 128 k-points, spin-polarised, light settings) on 4 vCPUs (Intel Xeon), summing to 7.4 min.", "r²SCAN single point, 2 runs (spin-polarised): 25 s (14 atoms, 384 k-points) and 30 s (28 atoms, 64 k-points, light settings) on 16 vCPUs (Intel Xeon).", "r²SCAN relaxation, 6 runs (spin-polarised): from 9 s (7 atoms, 294 k-points, 5 steps) to 36 s (14 atoms, 144 k-points, 6 steps) on 16 vCPUs, summing to 2.2 min.", "r²SCAN single point with band energies (7 atoms, 768 k-points, bands at 160 k-points, spin-polarised): 15 s on 16 vCPUs (AMD EPYC).", "Together these used 84 vCPU-minutes."]}}